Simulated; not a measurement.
{"formula": "Cs3Cd2PuBr9", "space_group": "P-3m1", "property": "relaxed structure and formation energy", "method": {"name": "r²SCAN+rVV10", "program": "dft", "known_error": "On compounds of Pa to Cm in our tests, with or without rVV10, it missed over 50 measured formation enthalpies by 0.07 to 0.08 eV per atom and 147 volumes by 2.2% on average."}, "notes": ["A learned potential took the relaxation's first steps, and DFT finished it. No distortion of lower symmetry was looked for, except any that an order of spins or orbitals brings, so the crystal may be unstable against one.", "The values with spin–orbit coupling rest on a further run, with no atom moved and the spins started along c. All the others leave it out. With Pa to Cm we haven't tested the coupling's effect on the formation energy against measurement, and it can differ much between functionals and between programs.", "The hull is built from a list of measured and predicted phases of these elements, in the same method. Most of those were relaxed by a learned potential and then loosely by DFT, which in a few left the potential's cell as it was.", "In our tests the cohesive energies of Th to Cm missed by up to 1 eV per atom.", "The density takes Pu's mass number as 244.", "A label such as Cs1 counts that element's sites, in the structure's order.", "The formation energy is relative to bcc Cs, hcp Cd, distorted δ-Pu (not its usual form, antiferromagnetic in r²SCAN+rVV10, unlike the real metal) and solid Br₂.", "Our list of phases has no other structure of this formula, so none was compared.", "A partly filled 5f shell has several states in r²SCAN, and a calculation can end in one that is up to 0.1 eV per atom above the lowest, with another gap and another ranking of the magnetic orders. In our tests, r²SCAN's volumes for metals with moments on plutonium ran from 6% too small to 10% too large. In our tests, r²SCAN put plutonium's dihalides, Pu₂Cl₅ and Pu₂Br₅ 50 to 150 meV per atom below mixtures of the metal and the trihalide. That is doubtful, since a study of the phase diagram of Pu and PuCl₃ found no lower chloride (Los Alamos report LADC-5728).", "The moments on plutonium are the spins alone, without the orbital moment, which opposes the spin and is usually as large or larger. The real moments on plutonium, and their order, may be quite different, and in many such metals they vanish. With five 5f electrons plutonium's real moment is about 1 μB at most, and with six it is zero, so a larger spin here doesn't mean a larger real moment.", "Plutonium has no stable isotope, so this crystal is radioactive.", "Without a U, r²SCAN+rVV10 can turn an insulating oxide or halide with moments into a metal.", "r²SCAN+rVV10 can give a metal moments that are too large, or that the real one lacks, and can choose the wrong order."], "caution": "Some of these results are doubtful; see the notes after them.", "structure": {"cell": {"a": 7.98, "c": 9.759}, "sites": [["Cs", "1a", 0, 0, 0], ["Cs", "2d", "1/3", "2/3", 0.3225], ["Cd", "2d", "1/3", "2/3", 0.8463], ["Pu", "1b", 0, 0, 0.5], ["Br", "3e", 0.5, 0, 0], ["Br", "6i", 0.1713, 0.8287, 0.6689]], "relaxed_in": "r²SCAN+rVV10", "before_relaxation": {"source": "a calculated one from the Alexandria database", "space_group": "P-3m1", "cell": {"a": 8.132, "c": 9.973}, "sites": [["Cs", "1a", 0, 0, 0], ["Cs", "2d", "1/3", "2/3", 0.3187], ["Cd", "2d", "1/3", "2/3", 0.8452], ["Pu", "1b", 0, 0, 0.5], ["Br", "3e", 0.5, 0, 0], ["Br", "6i", 0.1688, 0.8312, 0.6671]]}}, "values": {"formation_energy_eV_per_atom": -1.642, "energy_above_hull_meV_per_atom": 55, "cohesive_energy_eV_per_atom": 3.11, "band_gap_eV": 0.0, "states_at_fermi_level_per_eV_per_atom": 0.28, "unenhanced_sommerfeld_coefficient_mJ_per_K2_per_mol_of_atoms": 0.65, "density_g_per_cm3": 4.9, "volume_Å3_per_atom": 35.88, "magnetic_order": "antiferromagnetic", "kind_of_order_is_decided_in_this_method": true, "net_moment_μB_per_formula_unit": 0.0, "formation_energy_with_spin_orbit_eV_per_atom": -1.625, "band_gap_with_spin_orbit_eV": 0.0, "states_at_fermi_level_with_spin_orbit_per_eV_per_atom": 0.29, "dimensions_of_bonding": 3, "is_polar": false, "nearest_neighbours_Å": {"Cd–Br": 2.75, "Pu–Br": 2.88, "Cs–Br": 3.9}, "neighbours": {"Cs1": "12 Br (6 at 3.99 and 6 at 4.01 Å) [CsBr₁₂ cuboctahedron]", "Cs2": "12 Br (3 at 3.90, 6 at 3.99 and 3 at 4.06 Å) [CsBr₁₂ cuboctahedron]", "Cd": "6 Br (3 at 2.75 and 3 at 2.83 Å) [CdBr₆ octahedron, angles 87 to 93°]", "Pu": "6 Br at 2.88 Å [PuBr₆ octahedron]", "Br1": "2 Cd at 2.75 Å (180° apart) and 4 Cs (2 at 3.90 and 2 at 3.99 Å)", "Br2": "1 Cd at 2.83 Å, 1 Pu at 2.88 Å and 4 Cs (2 at 3.99, 1 at 4.01 and 1 at 4.06 Å)"}, "lowest_mixture_of_other_formulas": [{"formula": "CsCdBr3", "space_group": "P6_3/mmc", "share_of_atoms": 0.5, "formation_energy_eV_per_atom": -1.498, "structure_is_from": "the Materials Project"}, {"formula": "Cs3PuBr6", "space_group": "P2_1/c", "share_of_atoms": 0.267, "formation_energy_eV_per_atom": -2.055, "structure_is_by_analogy": true}, {"formula": "CsPu2Br7", "space_group": "Pnma", "share_of_atoms": 0.2, "formation_energy_eV_per_atom": -1.999, "structure_is_by_analogy": true}, {"formula": "Cd", "share_of_atoms": 0.033}], "energy_above_that_mixture_meV_per_atom": 55}, "notes_on_the_results": {"notes": ["The states at the Fermi level are averaged over about 0.1 eV. Its bands overlap so little that this average may be what gives it most of them, so they and the Sommerfeld coefficient are only rough.", "Through its 6 Br, Cd shares corners with 3 Cd (Cd–Br–Cd 180°) and 3 Pu. Through its 6 Br, Pu shares corners with 6 Cd. That count leaves out Cs.", "In its magnetic order, a distortion shifts atoms by up to 0.02 Å, which is averaged out in the structure that is given.", "Any gap is under 0.05 eV, as the valence and conduction bands touch or nearly do. DFT can miss strong correlation in the 5f bands of plutonium, so the real states at the Fermi level may be quite different.", "With spin–orbit coupling it has no gap, as the valence and conduction bands overlap by at least 0.08 eV. Without it there is none, as they overlap by at least 0.02 eV. The two overlaps come from different k-points, so a change in them needn't all be the coupling's."]}, "run_times": {"relaxation_and_ground_state": ["The learned potential PET-OMat, first guess at the structure, which DFT may not use (15 atoms): 7 s on 4 vCPUs (Intel Xeon).", "r²SCAN+rVV10 single point, 2 runs (15 atoms, spin-polarised): 95 s (36 k-points, light settings) and 1.8 min (18 k-points) on 4 vCPUs (Intel Xeon).", "r²SCAN+rVV10 single point, 7 runs (spin-polarised, light settings): from 32 s (15 atoms, 4×4×4 k-mesh) to 2.7 min (30 atoms, 32 k-points) on 16 vCPUs (Intel Xeon), summing to 9.7 min.", "r²SCAN+rVV10 relaxation, 8 runs (spin-polarised): from 52 s (15 atoms, 240 k-points, 2 steps) to 27 min (30 atoms, 45 k-points, 7 steps) on 16 vCPUs, summing to 1.7 h.", "r²SCAN+rVV10 single point with band energies, 3 runs (30 atoms, 108 k-points, spin-polarised): from 4.7 min (bands at 17 k-points) to 25 min (bands at 100 k-points) on 16 vCPUs, summing to 47 min.", "r²SCAN+rVV10 single point with density of states (30 atoms, 30 k-points, 240-point k-mesh for the density of states, spin-polarised): 4.0 min on 16 vCPUs (AMD EPYC).", "r²SCAN+rVV10+SOC single point with density of states (30 atoms, 30 k-points, 240-point k-mesh for the density of states): 46 min on 16 vCPUs (AMD EPYC).", "r²SCAN+rVV10+SOC single point with band energies (30 atoms, 30 k-points, bands at 11 k-points): 89 min on 16 vCPUs (Intel Xeon).", "Together these used 79 vCPU-hours."]}}